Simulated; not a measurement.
{"reaction": "[SiF2]2 → 2 SiF2", "what": "Splitting the dimer of silicon difluoride, in the gas", "about": "Each species is calculated as one uncharged molecule in vacuum, in its lowest form found, whatever its form in a real solid, liquid or vapour. Molecules are chosen to fill series, and some have never been made.", "series": ["Splitting the dimer of MF2, in the gas", "Splitting the dimer of SiZ2, in the gas"], "method": {"program": "The DFT code, in Gaussian basis sets, with all electrons and scalar relativity (X2C).", "structures": "Shapes, conformers and spins were searched with the learned potential OrbMol-v2. The lowest few of each spin were then relaxed in PBE0-D3(BJ), which also gave the harmonic vibrations. That used x2c-TZVPPall on C and H, and the energies' basis on other atoms.", "energies": "Single points on those structures, each with a search for lower electronic states, in x2c-TZVPPall (quadruple zeta from K on) with added diffuse functions, and with no counterpoise correction. Open shells are unrestricted, and so is a singlet where that lowers it. Each species has the spin that is lowest in ωB97M-V, which is the main method. ωB97M(2) is a double hybrid.", "CCSD(T)": "On restricted Hartree–Fock orbitals, in x2c-TZVPPall, plus MP2's change on going to x2c-QZVPPall with added diffuse functions. Hf to Hg instead have cc-pwCVTZ-PP and cc-pwCVQZ-PP, with core potentials. The valence is correlated, with any shells just under it, and the rest is frozen. It isn't extrapolated to a complete basis.", "thermal_terms": "An ideal gas at 1 bar, of rigid rotors with PBE0-D3(BJ)'s unscaled harmonic vibrations. The entropy of modes under about 100 cm⁻¹ is damped by Grimme's formula. Only one conformer counts, so entropies and free energies of floppy molecules are rough. All the methods share these terms, and the spin–orbit shift.", "charges_and_bond_orders": "Intrinsic charges and spin populations come from the DFT code's own form of intrinsic atomic orbitals, and bond orders are Wiberg–Mayer indices in similar orbitals.", "spin_orbit_coupling": "Only degenerate radicals' first-order lowering is counted, from their PBE0 orbitals, or for a free atom from the DFT code's built-in PBE atom."}, "check_against_measurements": "This reaction counts as unchecked, as the check had too few cases like it. On 20 measured enthalpies of splitting dimers (halides of Li, Na, K, Al, Ga, In, Sn and Fe, and Al2Me6), ωB97M-V is off by a mean of 5 kJ/mol (3.1%), and passes the marks that were set beforehand.", "check_of_the_search": "Of 139 random reactions that were searched again, with 2.5 times the effort and other random starts, 0 of 263 species and 2 of 32 saddles came out over 4 kJ/mol lower. The largest fall in a barrier was 41 kJ/mol (13%). The reaction enthalpies moved by a mean of 0.1 kJ/mol (0.04%). That leaves out 1 whose repeat hadn't ended.", "products_less_reactants": {"enthalpy_at_298_K_kJ_per_mol": {"ωB97M-V": -5.7, "PBE0-D3(BJ)": 33.7, "r²SCAN-D4": 48.1, "ωB97M(2)": -4.4, "CCSD(T)": 9.8}, "agreement": "The 5 values disagree on its sign. They span 54 kJ/mol, or 944% of ωB97M-V's.", "its_parts_kJ_per_mol": {"ωB97M-V electronic energy": 0.4, "spin–orbit shift": 0.0, "PBE0-D3(BJ) zero-point energy": -5.4, "heating to 298 K": -0.6}, "PBE0-D3(BJ)_entropy_at_298_K_J_per_mol_K": 148, "ωB97M-V_Gibbs_energy_at_1_bar_kJ_per_mol": {"298 K": -50, "500 K": -81, "700 K": -112}, "D3(BJ)_dispersion's_part_of_PBE0's_value_kJ_per_mol": 6.8}, "ceilings_on_the_rate": {"method": "A rough ceiling, as no path was searched: the equilibrium constant, times the rate at which the two products would rejoin if every collision of hard spheres 5 Å across did so, and at most kT/h. A barrier to rejoining, a change of spin or the need to line up makes the real rate lower, perhaps by powers of ten. It's the forward rate alone, in the high-pressure limit, so a small molecule at a reactor's pressure can be far slower, and a surface far faster. The rates aren't checked against measurements, and an error of 10 kJ/mol changes one 8-fold at 300 °C. The methods share their entropies, whose error can be tenfold too, and isn't in the spread.", "200 °C": {"log10_of_the_rate_per_s": {"ωB97M-V": 13.0, "PBE0-D3(BJ)": 13.0, "r²SCAN-D4": 12.1, "ωB97M(2)": 13.0, "CCSD(T)": 13.0}, "spread_across_methods_in_powers_of_ten": 0.9, "at the cap that kT/h sets": ["ωB97M-V", "PBE0-D3(BJ)", "ωB97M(2)", "CCSD(T)"]}, "300 °C": {"log10_of_the_rate_per_s": {"ωB97M-V": 13.1, "PBE0-D3(BJ)": 13.1, "r²SCAN-D4": 13.0, "ωB97M(2)": 13.1, "CCSD(T)": 13.1}, "spread_across_methods_in_powers_of_ten": 0.1, "at the cap that kT/h sets": ["ωB97M-V", "PBE0-D3(BJ)", "ωB97M(2)", "CCSD(T)"]}, "400 °C": "In every method it's at the cap that kT/h sets, 10^13.1 per s, so the energies don't limit it."}, "species": [{"species": "[SiF2]2", "name": "silicon difluoride dimer", "formula": "F4Si2", "spin": "singlet", "starts_relaxed": {"by the learned potential": 48, "by DFT, until clearly higher": 6}, "in_PBE0-D3(BJ)": {"bonds_to_the_centre": [{"ligand": "F", "count": 4, "distances_Å": {"Si–F": 1.596}, "bond_order": 0.71, "relaxed_force_constant_N_per_m": 498, "ligand's_intrinsic_charge_e": -0.54}], "angles_degrees": {"F–Si–F": [103]}, "distance_between_the_centres_Å": 2.55, "bond_order_between_the_centres": 0.99, "centre's_charge_e": {"intrinsic": 1.08, "Bader": 1.72}, "dipole_moment_D": 0.0, "highest_filled_level_eV": -7.33, "orbital_gap_eV": 3.9, "zero_point_energy_kJ_per_mol": 29.9, "entropy_at_298_K_J_per_mol_K": 366, "strongest_harmonic_infrared_bands_[cm⁻¹,km/mol]": [[132, 2], [329, 44], [833, 397], [896, 295]], "atoms_Å": "Si 0.000 0.000 0.000; F -0.952 -1.277 0.092; F -0.062 0.601 1.477; Si -1.133 1.676 -1.553; F -1.070 1.068 -3.027; F -0.182 2.954 -1.649"}}, {"species": "SiF2", "name": "silicon difluoride", "formula": "F2Si", "spin": "singlet", "spins_tried": ["singlet", "triplet"], "starts_relaxed": {"by the learned potential": 14, "by DFT, until clearly higher": 6}, "in_PBE0-D3(BJ)": {"bonds_to_the_centre": [{"ligand": "F", "count": 2, "distances_Å": {"Si–F": 1.602}, "bond_order": 0.76, "relaxed_force_constant_N_per_m": 484, "ligand's_intrinsic_charge_e": -0.55}], "angles_degrees": {"F–Si–F": [101]}, "centre's_charge_e": {"intrinsic": 1.09, "Bader": 1.74}, "dipole_moment_D": 1.12, "highest_filled_level_eV": -8.38, "orbital_gap_eV": 6.16, "zero_point_energy_kJ_per_mol": 12.2, "entropy_at_298_K_J_per_mol_K": 257, "strongest_harmonic_infrared_bands_[cm⁻¹,km/mol]": [[336, 17], [846, 133], [860, 175]], "atoms_Å": "Si 0.000 0.000 0.000; F 0.879 0.233 -1.319; F 1.005 -0.890 0.874"}}], "notes_on_the_results": {"remarks": ["The dimer is held by a bond between its centres, with no bridge."]}, "run_times": ["search over shapes, conformers and spins, with the learned potential OrbMol-v2, 2 runs (3 to 6 atoms): 14 to 39 s each on 4 vCPUs (AMD EPYC).", "PBE0-D3(BJ) relaxations and vibrations, in the DFT code, 2 runs (3 to 6 atoms): 30 to 150 s each on 4 vCPUs (AMD EPYC).", "single points in four functionals, with PBE0's charges and bond orders, in the DFT code, 2 runs (3 to 6 atoms): 13 to 60 s each on 4 vCPUs (AMD EPYC).", "CCSD(T) in a triple-zeta basis, and MP2 in a quadruple-zeta one, in the DFT code (6 atoms): 33 s on 8 vCPUs (AMD EPYC).", "CCSD(T) in a triple-zeta basis, and MP2 in a quadruple-zeta one, in the DFT code (3 atoms): 4 s on 4 vCPUs (AMD EPYC)."]}